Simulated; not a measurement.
{"formula": "SrMnOS", "space_group": "Pnma", "property": "electric field gradients and quadrupole couplings", "method": {"name": "r²SCAN", "program": "dft", "known_error": "In our tests on 74 crystals, none a known magnet or with a U, 83 quadrupole couplings lay typically 10% from the measured ones, but small ones can be far off, and in four salts with nearly degenerate d orbitals Fe's Mössbauer splittings were mostly 1.6 to 3 times too large."}, "notes": ["The gradients are for atoms at rest. Vzz is the tensor's principal value of largest size. A coupling is the size of eQVzz/h, for the isotope's tabulated quadrupole moment Q (Stone, IAEA, INDC(NDS)-0833, 2021).", "The gradients are those of the magnetic state, whose order, uneven filling of the orbitals or slight distortion can give a site a gradient or an asymmetry that the structure's symmetry forbids. Where it makes a site's atoms differ, the largest is given. An NQR line leaves out the hyperfine field of that order, which would split it.", "The remaining notes are on the crystal's structure and ground state.", "r²SCAN can choose the wrong magnetic order, or give one to a crystal that really has none."], "caution": "The crystal's structure or ground state is in some doubt; see the notes after the results.", "values": {"sites": {"Sr": {"Vzz_1e21_V_per_m2": 6.09, "asymmetry": 0.75, "isotope": "87Sr", "quadrupole_coupling_size_MHz": 44.9, "highest_NQR_line_MHz": 7.14}, "Mn": {"Vzz_1e21_V_per_m2": -6.95, "asymmetry": 0.39, "Vzz_axis": "at 23° to its shortest bond (to O)", "isotope": "55Mn", "quadrupole_coupling_size_MHz": 55.5, "highest_NQR_line_MHz": 16.2}, "O": {"Vzz_1e21_V_per_m2": 3.07, "asymmetry": 0.57, "isotope": "17O", "quadrupole_coupling_size_MHz": 1.9, "highest_NQR_line_MHz": 0.541}, "S": {"Vzz_1e21_V_per_m2": -2.92, "asymmetry": 0.78, "isotope": "33S", "quadrupole_coupling_size_MHz": 4.9, "highest_NQR_line_MHz": 2.69}}}, "structure": {"cell": {"a": 6.007, "b": 3.962, "c": 13.535}, "sites": [["Sr", "4c", 0.2513, 0.25, 0.0924], ["Mn", "4c", 0.3284, 0.25, 0.8132], ["O", "4c", 0.1601, 0.25, 0.6896], ["S", "4c", 0.2548, 0.25, 0.4156]], "relaxed_in": "r²SCAN", "starting_structure": "a calculated one from the Open Quantum Materials Database"}, "ground_state": {"method": "r²SCAN", "program": "dft", "energy_above_hull_meV_per_atom": 4, "magnetic_order": "antiferromagnetic"}, "notes_on_the_results": {"notes": ["By Löwdin's projections, Mn's d orbitals hold 5.35 electrons, and dxy + dx²−y² − (dxz + dyz)/2 − dz² is −0.03, with z along the axis of Vzz. These counts move charge from anions to cations, so they compare only between sites with like neighbours, and to about 0.03 electron. A positive imbalance makes Vzz more positive, but uneven p orbitals, which aren't counted, often outweigh it.", "The remaining notes are on the crystal's structure and ground state.", "Without a U, the gap in r²SCAN of a compound with moments on an open d shell can be several times too narrow."]}, "run_times": {"this_property": ["r²SCAN single point with electric field gradients (32 atoms, 60 k-points, spin-polarised): 40 s on 16 vCPUs (AMD EPYC).", "r²SCAN single point (32 atoms, 60 k-points, spin-polarised): 45 s on 16 vCPUs (AMD EPYC).", "Together these used 23 vCPU-minutes."]}}